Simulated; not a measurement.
{"formula": "CsSbF6", "space_group": "R-3", "property": "point defect", "of": {"defect": "interstitial Cs"}, "method": {"name": "r²SCAN supercell at one k-point, searched from several starting structures in PBEsol, corrected for its size, and set against HSE06's band edges", "program": "VASP 6.6.1, with our DFT code for the band edges and the permittivity, and pydefect 0.10.1 for the correction"}, "notes": ["Charges from +1 to −1 were calculated, in a supercell of 48 atoms whose images lie 9.5 Å apart. There, at one mean-value k-point, away from Γ, VASP relaxed four defect structures with PBEsol, and then, with r²SCAN, the best at each charge that the defect held. A relaxation stops, often at its first step in the second functional, once it is predicted to gain under 4 meV more in the first or 8 meV in the second, and that gain is counted. One that runs out of steps may have up to 50 meV left. The size correction (after Kumagai and Oba) uses a static permittivity of 4.6 to 4.8 by axis.", "Only its likeliest places were calculated, so a lower one may have been missed.", "The remaining notes are on the crystal's structure and ground state.", "The gap of a halide in r²SCAN is typically 25 to 35% too narrow, by our tests."], "caution": "Some of these results are doubtful; see the notes after them.", "values": {"stable_charges": null, "transition_levels": null, "formation_energy_with_fermi_level_at_valence_band_top_eV": null, "formation_energy_with_fermi_level_in_mid_gap_eV": null}, "structure": {"cell": {"a": 7.867, "c": 8.088}, "sites": [["Cs", "3a", 0, 0, 0], ["Sb", "3b", 0, 0, 0.5], ["F", "18f", 0.051, 0.2156, 0.6376]], "relaxed_in": "r²SCAN", "starting_structure": "a measured one from the Crystallography Open Database"}, "ground_state": {"method": "r²SCAN", "program": "our DFT code", "energy_above_hull_meV_per_atom": 0, "magnetic_order": "none"}, "notes_on_the_results": {"notes": ["The band edges are HSE06's, by our DFT code, 7.9 eV apart. Aligned by the mean electrostatic potential, HSE06's valence-band top lies 1.15 eV below r²SCAN's, and its conduction-band bottom 0.44 eV above r²SCAN's, whose gap is 6.27 eV with the supercell's settings. These values leave out spin–orbit coupling, which hardly changes the ground state's gap. Unless it is said below, a deep level stays put while those edges move, so its depth changes by that edge's shift.", "The defect's levels aren't settled, since at a charge of +1 and −1 the whole cell rearranged. Started from the same rearrangement, the perfect supercell gains nothing that matters in PBEsol, so the rearrangement is the defect's own, and reaches too far for this cell.", "These further numbers aren't settled. States at a charge of +1 and −1 aren't counted, since the whole cell rearranged. If they are counted, then by r²SCAN's own states, at +1 and −1, (+1/−1) lies 0.99 eV below the conduction-band bottom. The formation energy in mid-gap is then −0.08 eV, under the conditions of growth that favour the defect most."], "on_the_method": {"known_error": "This sort of defect wasn't checked systematically, but donors' levels deeper than 0.1 eV were 0.4 eV from measured ones on average, and anion vacancies' 0.6 eV; formation energies were 0.5 eV off for Schottky and Frenkel pairs, nearly all in halides, and a like calculation of neutral oxygen vacancies was 0.8 eV off."}}, "run_times": {"this_property": ["Our DFT code, r²SCAN single point (8 atoms, 81 k-points): 8 s on 4 vCPUs (Intel Xeon).", "Our DFT code, HSE06 single point with band energies (8 atoms, 54 k-points, bands at 1 k-point): 19 s on 16 vCPUs (AMD EPYC).", "Our DFT code, r²SCAN single point with band energies (8 atoms, 128 k-points, bands at 4 k-points): 13 s on 4 vCPUs (Intel Xeon).", "Our DFT code, r²SCAN DFPT Γ-point phonons, permittivity and Born charges with their ground state (8 atoms, 81 k-points, further k-points of its own for the field's response): 20 s on 16 vCPUs (AMD EPYC).", "pydefect, finite-size charge corrections, 6 runs: 2 s each on 4 vCPUs (Intel Xeon), summing to 12 s.", "Its runs, timed or not, include those on the perfect crystal, and any on an element, but not those behind its hull of competing phases."]}}